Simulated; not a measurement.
{"property": "binding of a point defect to a dislocation", "host": "Si", "host_structure": "diamond-cubic", "dislocation": "perfect 60° dislocation", "burgers_vector": "1/2⟨110⟩, 3.85 Å long", "line": "⟨110⟩", "glide_plane": "{111}", "form": "glide set, with a 5/7 ring and its core atoms paired along the line (rings as seen along the line)", "defect": "interstitial Si", "series": ["Interstitials at the perfect 60° dislocation (glide set) in Si, by defect", "Interstitial Si at the dislocations of Si, by dislocation", "Interstitial Si at the perfect 60° dislocation (glide set) in diamond-cubic elements, by host"], "definition": "The defect's energy in the perfect crystal less that at its best place found at the core, each over the same cell without it, so that a positive value means attraction. The defect is defined by the atoms added and removed, and may take any shape. The main value has the Fermi level at the middle of each method's own gap, and on each side the charge that HSE06 makes stable there, among those found. The cores' own bands keep their filling.", "cell": "A periodic cell of 576 atoms, 15.4 Å long along the line, has two straight dislocations of opposite sign. Each lies 18 Å from the nearest other, and the cell was strained to cancel its mean stress, except along the line. They were begun undissociated, and the cell is too small for widely split partials. One dislocation takes the defect.", "method": "Plane-wave PAW DFT in our DFT code, at 0 K, with no vibrations or spin–orbit coupling. Every run has a cutoff of 330 eV (the middle of its fade, and below the program's default for many elements) and Gaussian smearing of 0.01 eV. r²SCAN relaxed the structures, at its own lattice. The values in HSE06 and a dielectric-dependent r²SCAN hybrid (8.5% exact exchange, which is 1/ε∞ in r²SCAN) are single points on those. Each supercell's energy follows our DFT code's search for lower electronic states, magnetic ones included. The reference is a perfect supercell of 576 atoms with the same length along the line. Forces are under 0.02 eV/Å, at the k-point (¼, ¼, ¼). Charged cells have Kumagai and Oba's correction, with r²SCAN's static permittivity (a mean of 11.7), and the two cells are aligned by the potential at the atoms farthest from the cores. A charge counts only where our own test finds its carriers bound to the defect, and not spread through the cell or along a core. A carrier that only a hybrid's own relaxation would trap is missed.", "search": "At the core the learned potential PET-MAD made 96 relaxations, from unlike hollows and other places and from random leaps. At each charge of the main search another learned potential relaxed 76 starts. DFT relaxed 9 structures: the lowest of those, and at other charges its own lowest. The perfect crystal was searched likewise, with 15 in DFT.", "known_errors": "This kind of calculation missed its small check against measurements. In Si, r²SCAN binds neutral O 44% and neutral B 90% more strongly than measured, and neutral Au 53% more weakly, though measurements average over sites. A weaker check of sites, mostly against images of nitride alloys, passed with 9 of 10: in eight cases in GaN, AlN and diamond (four from one experiment) r²SCAN puts the solute on the observed side of the core, as its size alone would, and in GaN it picks the dislocation that gathers more Al, but not the one that gathers more Mg. Binding energies in other hosts, and the charge levels, are unchecked. In 15 repeats, a cell with 1.8 times the atoms changed r²SCAN's binding by 0.025 eV (3%) on average, and by up to 0.08 eV (20%) for a charged dopant in GaAs. In 5, a longer line changed it by 0.016 eV (1%) on average. In 29 random cases, two searches from different seeds, one twice as wide and neither with exchanges of atoms, gave main values within 0.05 eV in 25. For a vacancy and an interstitial in SiC they differed by 0.6 and 0.7 eV (19 and 66%). In 6 cases the energy at some charge differed by over 0.1 eV, so the other charges and the levels are less sure. On 67 bindings in 14 semiconductors, r²SCAN in VASP differed by 0.024 eV (2%) on average, and at most by 0.18 eV (43%), for Cu in InP. That leaves out five in which VASP ended in another spin state, and those in which it gave no value. In 58 tests of r²SCAN, PBEsol and RPBE on small cells, these settings gave forces within 0.5% of those at 600 eV with the default cores.", "doubts": ["Some of these results are doubtful; see the notes after them."], "charge": {"at_the_core": 0, "in_the_perfect_crystal": 2}, "binding_energy_eV": {"r²SCAN": 2.21, "HSE06": 2.12, "dielectric-dependent r²SCAN hybrid": 2.26}, "agreement": "All find attraction. They span 0.14 eV, or 6% of their mean size.", "by_charge": {"+2": {"r²SCAN at the core": "leaves holes in a band", "r²SCAN in the perfect crystal": "a central Si with 10 Si at 2.45–2.79 Å, 0.0 μB"}, "+1": {"r²SCAN at the core": "not calculated", "r²SCAN in the perfect crystal": "a central Si with 7 Si at 2.40–2.79 Å, 1.0 μB"}, "0": {"r²SCAN at the core": "a central Si with 5 Si at 2.33–2.80 Å, 0.0 μB", "r²SCAN in the perfect crystal": "a central Si with 6 Si at 2.37–2.38 Å, 0.0 μB", "binding_eV": {"r²SCAN": 2.32, "HSE06": 2.42}}, "−1": {"r²SCAN at the core": "a central Si with 3 Si at 2.24–2.34 Å, 1.0 μB, but not stable while the clean core is neutral, so the core itself may hold these carriers", "r²SCAN in the perfect crystal": "4 Si at 1.16–2.15 Å from the defect's middle, 1.0 μB"}, "−2": {"r²SCAN at the core": "leaves electrons in a band", "r²SCAN in the perfect crystal": "4 Si at 1.20–2.14 Å from the defect's middle, 0.0 μB, and metastable, as freeing carriers to a band gains 0.20 eV"}}, "charge_levels": {"about": "Transitions between the charges that count, in eV above the perfect crystal's valence edge, so with no shallow, hydrogen-like ones. HSE06 has only the charges that r²SCAN makes stable in or near its gap, at the core or in the crystal. The core's are given only within the window in which the clean core stays neutral, as judged by the clean array's bands and by opening a bond to trap two carriers.", "r²SCAN": {"crystal's_gap": 0.77, "in_the_perfect_crystal": {"+2/+1": 0.42, "+1/0": 0.47}, "window": [0.21, 0.34], "at_the_core": "none found", "binding_eV_with_the_Fermi_level_at_the_window's_ends": [1.86, 2.12]}, "HSE06": {"crystal's_gap": 1.15, "in_the_perfect_crystal": {"+2/+1": 0.7, "+1/0": 0.76, "0/−1": 0.96}, "window": [0.23, 0.73], "at_the_core": "none found", "binding_eV_with_the_Fermi_level_at_the_window's_ends": [1.43, 2.4]}}, "by_place": {"about": "r²SCAN's binding at each unlike place that it relaxed, with the charge 0 there and in the perfect crystal.", "columns": ["x from the core's middle (Å)", "y", "the clean site's volume (% over the crystal's)", "nearest atoms", "binding (eV)"], "rows": [[-1.4, 0.2, 2.4, "a central Si with 5 Si at 2.33–2.80 Å", 2.32], [-0.4, 0.0, 2.7, "5 Si at 0.64–2.61 Å from the defect's middle", 2.21], [0.3, -2.3, 6.9, "a central Si with 3 Si at 2.24–2.33 Å", 2.18], [0.3, -2.1, 5.5, "a central Si with 3 Si at 2.28–2.84 Å", 2.13]]}, "structures_in_r²SCAN": {"about": "Of the main states. Atoms are given in Å from the middle of the defect, with z along the line, and at the core y normal to {111}. The crystal's nearest neighbours are 2.36 Å apart. An interstitial's clean site is the six nearest atoms of the clean cell.", "clean_core": {"period_ang": 7.7, "in_7.70_ang_of_line": {"rings_of_3_4_5_or_7_atoms": {"5": 5, "7": 6}, "atoms_without_their_four_usual_neighbours": {}}, "shortest_and_longest_bonds_ang": {"Si–Si": [2.28, 2.54]}, "least_and_greatest_bond_angle_deg": [91, 138]}, "at_the_core": {"ang_from_the_core's_middle": 1.4, "side": "level with its middle", "clean_site's_Voronoi_volume_percent_over_the_crystal's": 2.4, "electron's_potential_energy_at_the_clean_site_over_the_far_atoms'_eV": 0.02, "nearest_atoms": "a central Si with 5 Si at 2.33–2.80 Å", "host_atoms_that_moved_over_0.3_bonds": 0, "moment_added_to_the_cell_muB": 0.0, "atoms": ["Si 0.00 0.00 0.00", "Si -0.72 -1.22 1.85", "Si -2.24 0.18 -0.71", "Si 0.42 2.20 0.98", "Si 1.00 0.05 2.60", "Si -1.01 -0.87 -2.46", "Si 0.84 0.34 -3.09", "Si -0.60 3.25 -0.89", "Si 2.94 0.09 -1.93", "Si -2.73 2.42 -0.93", "Si 3.21 0.05 2.08", "Si -0.41 -3.19 -2.14", "Si 0.42 2.59 -2.88", "Si -0.33 -3.47 1.78", "Si 3.82 -0.90 0.03", "Si 2.53 3.08 0.54", "Si -2.21 -0.21 3.36", "Si 0.90 -3.95 -0.18"]}, "in_the_perfect_crystal": {"nearest_atoms": "a central Si with 10 Si at 2.45–2.79 Å", "host_atoms_that_moved_over_0.3_bonds": 1, "moment_added_to_the_cell_muB": 0.0, "charge_correction_eV": 0.25, "atoms": ["Si 0.00 0.00 0.00", "Si 2.31 0.82 0.00", "Si -0.01 -2.46 0.00", "Si -1.16 0.82 2.00", "Si -1.16 0.82 -2.00", "Si 2.26 -1.60 0.00", "Si -1.14 -1.60 1.96", "Si 1.13 1.61 1.96", "Si -1.14 -1.60 -1.96", "Si 1.13 1.61 -1.96", "Si -2.28 1.61 0.00"]}}, "notes_on_the_results": {"doubts": ["In r²SCAN the clean cell would itself take up charge at that Fermi level, so the neutral line isn't the true reference there."]}, "run_times": ["r²SCAN relaxation of the host alone in the dipole's cell, with a search for lower electronic states, in our DFT code (576 atoms): 521 s on 32 vCPUs (Intel Xeon).", "a search of a defect's sites and shapes, with the learned potential PET-MAD, 2 runs (576 atoms): 265 to 405 s each on 16 vCPUs (AMD EPYC, Intel Xeon).", "r²SCAN relaxation of the defect in the dipole's cell, with a search for lower electronic states, in our DFT code, 9 runs (577 atoms): 37 to 97 s each on one H100.", "relaxations with a learned potential, and not DFT, 9 runs (577 atoms): 7 to 20 s each on one shared H100.", "HSE06 single point of the defect in the dipole's cell, with a search for lower electronic states, in our DFT code, 2 runs (577 atoms): 47 to 54 s each on one H100.", "HSE06 single point of the host alone in the dipole's cell, with a search for lower electronic states, in our DFT code (576 atoms): 46 s on one H200.", "r²SCAN relaxation of carriers that the clean core traps, in the dipole's cell, with a search for lower electronic states, in our DFT code, 2 runs (576 atoms): 480 to 506 s each on 32 vCPUs (AMD EPYC).", "dielectric-dependent r²SCAN hybrid single point of the defect in the dipole's cell, with a search for lower electronic states, in our DFT code (577 atoms): 60 s on one H100.", "dielectric-dependent r²SCAN hybrid single point of the host alone in the dipole's cell, with a search for lower electronic states, in our DFT code (576 atoms): 60 s on one H200.", "r²SCAN relaxation of the host alone in the perfect supercell, with a search for lower electronic states, in our DFT code (576 atoms): 321 s on 32 vCPUs (AMD EPYC).", "r²SCAN relaxation of the defect in the perfect supercell, with a search for lower electronic states, in our DFT code, 15 runs (577 atoms): 322 to 1,169 s each on 32 vCPUs (AMD EPYC).", "HSE06 single point of the defect in the perfect supercell, with a search for lower electronic states, in our DFT code, 3 runs (577 atoms): 41 to 51 s each on one H200.", "HSE06 single point of the host alone in the perfect supercell, with a search for lower electronic states, in our DFT code (576 atoms): 47 s on one H100.", "HSE06 single point of the defect in the perfect supercell, with a search for lower electronic states, in our DFT code, 2 runs (577 atoms): 54 to 70 s each on one H100.", "dielectric-dependent r²SCAN hybrid single point of the defect in the perfect supercell, with a search for lower electronic states, in our DFT code (577 atoms): 63 s on one H100.", "dielectric-dependent r²SCAN hybrid single point of the host alone in the perfect supercell, with a search for lower electronic states, in our DFT code (576 atoms): 56 s on one H200."]}